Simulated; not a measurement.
{"formula": "VCr2Ir5", "space_group": "Immm", "property": "optical response and colour of a metal", "method": {"name": "r²SCAN", "program": "dft", "known_error": "In our tests on 21 metals, its reflectance near 633 nm missed the measured one by 4 percentage points in the median, but by 19 to 28 in copper, TiN and AuAl₂, and in an earlier test by 38 in VN."}, "notes": ["The spectrum is that of independent particles, without local fields or spin–orbit coupling. The free electrons' damping isn't calculated, but taken as 0.1 eV. The transitions between bands are smeared by 0.1 eV, and their lifetimes, which would smooth peaks and dips, are left out.", "A reflectance is a flat surface's at normal incidence, and the colour is that of its mirror reflection in daylight. They and ε are means over polarisations. The film is free-standing and has that mean ε, and the sunlight is AM1.5G. The sphere is far smaller than the wavelength, and a value for a range is a mean over photon energy.", "These are the figures of the magnetic order that is given, and can change much with that order. The plasma energy and colour can be far off if the moments are false.", "The lowest plasmon is taken as the first energy at which ε₁ rises through zero with an ε₂ under 2, or under 5 if that zero is sharp.", "The remaining notes are on the crystal's structure and ground state.", "r²SCAN puts the magnetic metals Cr, Fe and Co too low in energy beside many of their compounds, so one that has been made can seem unstable, most of all where that element is among its competing phases.", "r²SCAN can give a metal moments that are too large, or that the real one lacks, and can choose the wrong order."], "structure": {"cell": {"a": 5.41, "b": 5.426, "c": 7.484}, "sites": [["V", "2a", 0, 0, 0], ["Cr", "2c", 0.5, 0.5, 0], ["Cr", "2d", 0.5, 0, 0.5], ["Ir", "2b", 0, 0.5, 0.5], ["Ir", "8k", 0.25, 0.25, 0.25]], "relaxed_in": "r²SCAN", "starting_structure": "a calculated one from the Alexandria database"}, "values": {"unscreened_plasma_energy_of_free_electrons_eV": 5.59, "least_unscreened_plasma_energy_over_polarisations_eV": 5.28, "polarisation_of_plasmon_and_onset": "along b", "lowest_plasmon_eV": null, "interband_onset_eV": null, "reflectance_percent": {"450 nm": 66, "550 nm": 65, "633 nm": 64, "650 nm": 64}, "permittivity_at_633_nm": {"ε1": 0.71, "ε2": 41}, "interband_ε2": {"0.5 eV": 67, "0.75 eV": 54, "1 eV": 55, "1.25 eV": 47, "1.5 eV": 44, "2 eV": 40, "3 eV": 27, "5 eV": 8.5}, "colour_CIELAB": {"L*": 84, "a*": 0, "b*": -1, "C*": 1}, "sunlight_absorbed_by_an_opaque_piece_percent": 33, "daylight_through_a_10_nm_film_percent": 9, "width_of_hyperbolic_range_eV": 0.0, "absorption_of_a_small_sphere_in_water_um2_per_um3": {"400 to 700 nm": 7.4, "700 to 1350 nm": 3.0}, "mean_interband_ε2_from_800_to_2500_nm": 52}, "ground_state": {"method": "r²SCAN", "program": "dft", "energy_above_hull_meV_per_atom": 32, "magnetic_order": "ferrimagnetic"}, "notes_on_the_results": {"notes": ["The free electrons' plasma energy is 5.59 eV (5.3 along a, 6.0 along b and 5.5 along c). The plasmon is given for light polarised along b, where the crystal conducts best. That polarisation's ε₁ first rises through zero at 1.40 eV, but with an ε₂ of 45 that is too damped to count as a plasmon. That polarisation has no plasmon up to 24 eV.", "For light polarised along b, the ε₂ of the transitions between bands is already over 1 at 0.3 eV, the lowest energy that is looked at, so no onset is given.", "At 633 nm, by axis, ε is 1.3 + 44i along a, −1.7 + 42i along b and 2.6 + 37i along c. Depending on the polarisation, it reflects 65% along a, 66% along b and 62% along c, a contrast of 3 points by the unrounded values.", "The absorption of a small sphere of it in water has no strong, clear peak between 0.5 and 5 eV, but rises to 52 μm² per μm³ by 5 eV. The sphere's plasmon needs ε₁ near −3.5 and a small ε₂.", "From 0.90 eV to 1.76 eV, ε₁ is negative for one polarisation and positive for another, and that is the widest of several such stretches. But to count as hyperbolic it has to be larger in size than ε₂ in both, and no such range is 0.05 eV wide. Within that stretch it comes nearest at 1.05 eV, where ε is 0.00 + 58i along a, −14 + 59i along b and 5.5 + 54i along c."]}, "run_times": {"this_property": ["r²SCAN single point with independent-particle optics (8 atoms, 9×9×9 k-mesh, 140 bands, k·p interpolation between the k-points, spin-polarised): 2.5 min on 16 vCPUs (Intel Xeon)."]}}